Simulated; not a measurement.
{"fragment": "Me-amd", "formula": "C4H9N2", "abbreviations": {"Me-amd": "N,N'-dimethylacetamidinate, C4H9N2"}, "face": "ScSi(010)", "about": "Part of a network of reactions for the thermal atomic layer deposition of ScSi on itself. The slab was cut from the crystal at rev-vdW-DF2's lattice (a = 3.975, b = 9.870, c = 3.658 Å), and is 7.6 Å thick, with its lowest 50% of atoms held and Sc and Si outermost. In rev-vdW-DF2 it had the lowest surface energy of 26 endings of 9 low-index faces that aren't polar, each in its smallest cell, at chemical potentials midway between those of the film's equilibria with its two neighbouring solids. In rev-vdW-DF2's tests of this slab with Cl, CO and an adatom, a finer k-mesh than the energies' moved an energy of adsorption by up to 0.01 eV (0.6%), a wider cell (where the site was the same) by 0.007 eV (0.3%), and more held layers by 0.02 eV (1.1%), where the percentages are of those energies' mean size. Its low work function can bring the program's warning of density in the vacuum, but 7.5 Å more vacuum moved the energies of HN(CH₃)₂, CH₃ and Br by at most 0.001 eV (0.1% of their binding).", "method": "Plane-wave PAW DFT. rev-vdW-DF2 made the structures and vibrations, from starts that learned potentials proposed, and r²SCAN+rVV10, optB88-vdW and RPBE are single points on those structures. optB88-vdW is close kin to rev-vdW-DF2, so their agreement shows little, and RPBE has no dispersion, so it binds large fragments too weakly. A star marks what is adsorbed. Each fragment is alone in its cell on a clean face, where a film that grows is crowded and rough. Energies are electronic, with no zero-point energy unless they say so. The slab is Sc32Si32, with its lowest 32 atoms held, in a cell of 1.16 nm² by 25 Å, with a dipole correction. Its k-mesh is 2×2 shifted for structures and 3×3 for energies, which are extrapolated from a Gaussian smearing of 0.2 eV. Each energy had a search for lower electronic states. rev-vdW-DF2's also tested for a magnet, and the other methods have spin only where it found one. Free molecules and solids were relaxed in rev-vdW-DF2 too, in cells and meshes of their own, and each method has one cutoff for them and the slab. Atoms count as bonded within 1.22 times the sum of their covalent radii plus 0.1 Å, and hollows of different stacking aren't told apart. Wavenumbers are with the slab held still, so by the reduced mass the stretch of a bond to one of its atoms is too low, by up to about half where that atom is much the lighter.", "search": "The learned potential PET-MAD relaxed 112 starts, which were made by docking it at random sites. It then tried 96 changes to the lowest. Another learned potential relaxed 144 more starts. DFT relaxed 2 of the proposed structures.", "known_errors": ["Against 9 binding energies of H, O and small molecules on Ru, Rh and Ir, derived from measurements, the mean absolute error was 0.33 eV (29% of the mean size) in rev-vdW-DF2, 0.49 (43%) in r²SCAN+rVV10, 0.33 (29%) in optB88-vdW and 0.29 (25%) in RPBE. In rev-vdW-DF2, all of them were too strong. RPBE's error is mostly that of NH₃ and two alkanes, which it binds too weakly or not at all. In rev-vdW-DF2, 7 differences between them of over 0.2 eV (0.61 on average) were 25% off, and 100% had the right sign. So rev-vdW-DF2 missed our pass mark (0.2 eV and 25%, with differences under 50% off and 85% right in sign). Trends between faces are barely tested. No measured case had a halogen, a precursor or a large ligand, or was on Mo or a compound.", "A random 75 early fragments were searched again, about three times as hard and from another seed. In rev-vdW-DF2 that found a state over 0.1 eV lower (3% of a mean formation energy) in 6 of them, by at most 0.8 eV. The larger ones among them had had about 50 to 65 starts on PET-MAD, where later ones have 112."], "formation_energy_eV": {"reaction": "4 CH4(g) + 2 NH3(g) → Me-amd* + 6.5 H2(g)", "rev-vdW-DF2": 2.0, "r²SCAN+rVV10": 2.48, "optB88-vdW": 1.77, "RPBE": 3.73, "range": "1.96 eV, 79% of their mean size (0.71 eV without RPBE)", "signs": "agree"}, "in_rev-vdW-DF2": {"bonded": "N to 1 Sc (×2)", "bonds_to_the_slab_Å": {"N5–Sc(s)": [2.17], "N11–Sc(s)": [2.17]}, "own_bonds_Å": {"C1–N5": 1.46, "N5–C6": 1.34, "C6–C7": 1.51, "C6–N11": 1.33, "N11–C12": 1.46}, "bader_charge_e": -0.76, "bader_charges_e": {"C1": 0.33, "N5": -1.2, "C6": 1.04, "C7": 0.01, "N11": -1.2, "C12": 0.32}, "work_function_eV": {"clean": 2.93, "with_it": 2.52}, "d_band_centre_of_the_bonded_atoms_when_clean_eV": 1.38, "largest_move_of_a_slab_atom_Å": 0.17, "wavenumbers_cm-1": "39 67 69 86 115 127 181 190 218 241 276 323 390 512 562 606 810 954 1001 1024 1059 1072 1103 1131 1145 1344 1381 1391 1398 1406 1408 1432 1445 1451 1471 1510 2851 2855 2897 2899 2924 2933 2948 2993 3075", "poses_and_their_eV_above_it_on_the_structures_mesh": [["N to 1 Sc (×2)", 0.0], ["N to 1 Sc (×2)", 0.12]], "structure_Å": "C1 0.00 0.00 2.99; H2 -0.58 -0.62 2.28; H3 -0.74 0.51 3.63; H4 0.57 -0.71 3.62; N5 0.84 0.92 2.24; C6 1.63 1.76 2.91; C7 1.61 1.73 4.42; H8 2.29 2.45 4.87; H9 0.59 1.94 4.79; H10 1.88 0.72 4.78; N11 2.41 2.62 2.24; C12 3.26 3.54 2.98; H13 4.03 3.04 3.60; H14 3.82 4.17 2.26; H15 2.69 4.25 3.61; Sc(s) 0.43 0.46 0.15; Sc(s) 2.82 3.07 0.16"}, "run_times": ["a search for a fragment's poses with the learned potential PET-MAD (79 atoms): 779 s on 16 vCPUs (Intel Xeon).", "relaxations with a learned potential, and not DFT (79 atoms): 32 s on one shared H100.", "rev-vdW-DF2 relaxation of a slab, 3 runs (64 to 79 atoms): 66 to 390 s each on 16 vCPUs (Intel Xeon).", "rev-vdW-DF2 single point on a slab, with a search for lower electronic states, 3 runs (64 to 79 atoms): 26 to 242 s each on 16 vCPUs (AMD EPYC, Intel Xeon).", "r²SCAN+rVV10 single point on a slab, with a search for lower electronic states, 2 runs (64 to 79 atoms): 99 to 135 s each on 16 vCPUs (AMD EPYC).", "optB88-vdW single point on a slab, with a search for lower electronic states, 2 runs (64 to 79 atoms): 34 to 220 s each on 16 vCPUs (AMD EPYC, Intel Xeon).", "RPBE single point on a slab, with a search for lower electronic states, 2 runs (64 to 79 atoms): 40 to 48 s each on 16 vCPUs (AMD EPYC, Intel Xeon).", "rev-vdW-DF2 force constants of an adsorbate by finite differences in the DFT code, 3 runs (79 atoms): 314 to 894 s each on 16 vCPUs (AMD EPYC, Intel Xeon)."]}